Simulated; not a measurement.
{"formula": "Pr(NO3)(OH)2", "space_group": "P2_1", "property": "relaxed structure and formation energy", "method": {"name": "r²SCAN+rVV10", "program": "our DFT code", "known_error": "On layered crystals in our tests, it missed measured formation enthalpies by 0.08 eV per atom and volumes by 1.9% on average. Its competing phases and elements may have used any of our builds. Put on one zero, their energies agreed within 0.13 meV per atom in nine of ten, but about one magnetic run in fifty ended in another state."}, "notes": ["A learned potential took the relaxation's first steps, and DFT finished it. No distortion of lower symmetry was looked for, except any that an order of spins or orbitals brings, so the crystal may be unstable against one.", "The hull is built from a list of measured and predicted phases of these elements, in the same method. Most of those were relaxed by a learned potential and then loosely by DFT, which in a few left the potential's cell as it was.", "The formation energy leaves out zero-point energy, which matters with so much hydrogen.", "A label such as H1 counts that element's sites, in the structure's order.", "Our list of phases has no other structure of this formula, so none was compared.", "Pr is calculated as trivalent, with its 4f electrons held in the core, so their moment and levels are left out. Its PAW file is pslibrary's, regenerated with an added f projector that was set by agreement with VASP.", "Holding 4f in the core leaves false steps in formation energy from one lanthanide to the next. In our tests against measurement, and relative to La₂O₃, the sesquioxides in plain r²SCAN are bound too weakly by 0.4 eV for each Pr, 0.25 for Nd and 0.1 for Sm, and too strongly by up to 0.1 for Tb to Er and 0.2 for Tm. Gd's and Lu's, with 4f in the valence, are 0.15 and 0.2 too weak on that scale. The steps are smaller in alloys. The energy above the hull mostly cancels these steps. A frozen 4f shell overstates the lanthanides' contraction. In our r²SCAN tests against measured cells, insulators' volumes were typically 2% too large with Pr or Nd and 1 to 2% too small with Dy to Tm, against 0.5% too large with Y, La or Lu. Pr's filled 4f level can really lie above the anions' bands, and narrow the gap greatly. Pr₂O₃'s measured optical gap is 3.9 eV (quoted by Boust et al., arXiv:2110.00400), while in our test HSE06 gave 5.3 with Pr's 4f shell frozen.", "The gap in r²SCAN+rVV10 is usually too narrow, unless a real 4f level lies inside it."], "structure": {"cell": {"a": 6.342, "b": 3.882, "c": 7.704, "beta": 98.84}, "sites": [["Pr", "2a", 0.2307, 0, 0.3985], ["N", "2a", 0.2795, 0.3923, 0.0585], ["H", "2a", 0.1118, 0.9955, 0.7657], ["H", "2a", 0.3365, 0.4801, 0.6892], ["O", "2a", 0.0296, 0.0016, 0.6488], ["O", "2a", 0.1602, 0.1337, 0.0573], ["O", "2a", 0.3129, 0.5331, 0.9235], ["O", "2a", 0.3677, 0.5034, 0.2081], ["O", "2a", 0.3773, 0.4945, 0.5734]], "relaxed_in": "r²SCAN+rVV10", "before_relaxation": {"source": "a guess, made by putting other elements into another crystal's structure, and relaxing or resizing it with learned potentials", "space_group": "P2_1", "cell": {"a": 6.446, "b": 3.845, "c": 7.775, "beta": 97.39}, "sites": [["Pr", "2a", 0.2365, 0, 0.4065], ["N", "2a", 0.2754, 0.3796, 0.0665], ["H", "2a", 0.0923, 0.9929, 0.7563], ["H", "2a", 0.3425, 0.4804, 0.6924], ["O", "2a", 0.0185, 0.0023, 0.6407], ["O", "2a", 0.1579, 0.1242, 0.0753], ["O", "2a", 0.3033, 0.5124, 0.9289], ["O", "2a", 0.3665, 0.497, 0.2099], ["O", "2a", 0.3797, 0.4934, 0.5762]]}}, "values": {"formation_energy_eV_per_atom": -1.649, "energy_above_hull_meV_per_atom": 0, "band_gap_eV": 4.06, "gap_is_direct": false, "least_direct_gap_eV": 4.11, "density_g_per_cm3": 4.2, "volume_Å3_per_atom": 10.41, "magnetic_order_without_4f_moments": "none", "dimensions_of_bonding": 2, "is_polar": true, "nearest_neighbours_Å": {"H–O": 0.97, "N–O": 1.22, "Pr–O": 2.45}, "neighbours": {"Pr": "9 O at 2.45 to 2.67 Å", "N": "3 O (1 at 1.22, 1 at 1.26 and 1 at 1.28 Å)", "H1": "1 O at 0.97 Å, facing 1 O at 2.28 Å (O–H···O 152°)", "H2": "1 O at 0.97 Å, facing 1 O at 1.85 Å (O–H···O 166°)", "O1 and O5": "1 H at 0.97 Å and 3 Pr at 2.45 to 2.54 Å", "O2": "1 N at 1.26 Å and 1 Pr at 2.65 Å", "O3": "1 N at 1.22 Å", "O4": "1 N at 1.28 Å and 2 Pr at 2.65 and 2.67 Å"}, "shortest_distances_of_other_pairs_Å": {"Pr–Pr": 3.88}, "lowest_mixture_of_other_formulas": [{"formula": "Pr(OH)3", "space_group": "P6_3/m", "share_of_atoms": 0.518, "formation_energy_eV_per_atom": -2.097, "structure_is_from": "the Materials Project"}, {"formula": "Pr(NO3)3", "space_group": "P2_1/c", "share_of_atoms": 0.481, "formation_energy_eV_per_atom": -1.069, "structure_is_by_analogy": true}], "energy_above_that_mixture_meV_per_atom": -47}, "notes_on_the_results": {"notes": ["Through its 9 O, Pr shares faces with 2 Pr, edges with 4 Pr and 1 N, and a corner with 1 N. Through its 3 O, N shares an edge with 1 Pr, and a corner with 1 Pr.", "The strongest bonds, judged by their lengths, form layers, and the shortest contact between those is H–O at 1.85 Å. Between atoms other than H it is O–O at 2.79 Å.", "The formation energy is relative to double hcp Pr, N₂ molecules, H₂ molecules and O₂ molecules.", "No moments survive from a start with parallel spins.", "The band gap is indirect, from a point near k = (0, 0, 0.25) to the zone-boundary point k = (0, 0.5, 0). The least direct gap lies at a point near k = (0.48, 0.43, −0.08). Here k is in the reciprocal axes of the conventional cell."]}, "run_times": {"relaxation_and_ground_state": ["The learned potential PET-OMat, first guess at the structure, which DFT may not use (18 atoms): 8 s on 4 vCPUs (AMD EPYC).", "Our DFT code, r²SCAN+rVV10 single point (18 atoms, 48 k-points, spin-polarised): 28 s on 4 vCPUs (Intel Xeon).", "Our DFT code, r²SCAN+rVV10 relaxation, 2 runs (18 atoms): 17 s (200 k-points, 2 steps) and 28 s (48 k-points, 11 steps) on 16 vCPUs (Intel Xeon).", "Our DFT code, r²SCAN+rVV10 single point with band energies, 3 runs (18 atoms, 48 k-points): from 7 s (bands at 56 k-points) to 21 s (bands at 117 k-points) on 16 vCPUs (Intel Xeon), summing to 37 s.", "Together these used 24 vCPU-minutes."]}}